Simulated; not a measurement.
{"layers_of": "Me-amd", "formula": "C4H9N2", "series": "Only the coverage changes.", "abbreviations": {"Me-amd": "N,N'-dimethylacetamidinate, C4H9N2"}, "face": "θ-CuAl₂(001)", "about": "Part of a network of reactions for the thermal atomic layer deposition of CuAl2 on itself. The slab was cut from the crystal at rev-vdW-DF2's lattice (a = 6.044, c = 4.870 Å), and is 7.1 Å thick, with its lowest 55% of atoms held and Al outermost. In rev-vdW-DF2 it had the lowest surface energy of 29 endings of 9 low-index faces that aren't polar, each in its smallest cell, at chemical potentials midway between those of the film's equilibria with its two neighbouring solids. In rev-vdW-DF2's tests of this slab with Cl, CO and an adatom, a finer k-mesh than the energies' moved an energy of adsorption by up to 0.07 eV (5.8%), a wider cell (where the site was the same) by 0.02 eV (1.8%), and more held layers by 0.10 eV (8.0%), where the percentages are of those energies' mean size. The film is taken to be this form of the crystal, though it may grow in another, or be amorphous.", "method": "Plane-wave PAW DFT in our DFT code. rev-vdW-DF2 made the structures and vibrations, from starts that learned potentials proposed, and r²SCAN+rVV10, optB88-vdW and RPBE are single points on those structures. optB88-vdW is close kin to rev-vdW-DF2, so their agreement shows little. RPBE has no dispersion, so it binds large fragments too weakly, to the slab and to each other. A star marks what is adsorbed. Energies are electronic, with no zero-point energy unless they say so. PET-MAD ran with D3 dispersion. The slab is Al80Cu30, with its lowest 60 atoms held, in a cell of 1.83 nm² by 27.5 Å, with a dipole correction. Its k-mesh is 2×2 shifted for structures and 3×3 for energies, which are extrapolated from a Gaussian smearing of 0.2 eV. Each energy had a search for lower electronic states. rev-vdW-DF2's also tested for a magnet, and the other methods have spin only where it found one. Each layer is the lowest that was found with every copy whole and touching the slab, and with no atom of the slab over about 1.8 Å from its site. It has to repeat with the cell, so an order that doesn't fit is missed. Copies may not come within bonding distance, of about 1.25 single bonds, except by metal, Si or B atoms, or as bare P. Nothing here tests a layer against breaking up, or against a compound of the film. The cell holds only a few copies, and some counts can't pack evenly in it. So where the binding jumps, and by how much, depends on the cell as well as on the ligand. ", "known_errors": ["Against 9 binding energies of H, O and small molecules on Ru, Rh and Ir, derived from measurements, the mean absolute error was 0.33 eV (29% of the mean size) in rev-vdW-DF2, 0.49 (43%) in r²SCAN+rVV10, 0.33 (29%) in optB88-vdW and 0.29 (25%) in RPBE. In rev-vdW-DF2, all of them were too strong. RPBE's error is mostly that of NH₃ and two alkanes, which it binds too weakly or not at all. In rev-vdW-DF2, 7 differences between them of over 0.2 eV (0.61 on average) were 25% off, and 100% had the right sign. So rev-vdW-DF2 missed our pass mark (0.2 eV and 25%, with differences under 50% off and 85% right in sign). Trends between faces are barely tested. No measured case had a halogen, a precursor or a large ligand, or was on Mo or a compound.", "Against the 7 densest layers seen in vacuum on Ru and Rh, the mean absolute error was 0.10 of a layer (17% of the mean size) in rev-vdW-DF2, 0.14 (23%) in r²SCAN+rVV10, 0.10 (17%) in optB88-vdW and 0.08 (14%) in RPBE. Ours end where one more molecule binds by under 30 kT, partly at assumed temperatures, and Cl's and Br's were 56% and 31% too dense in rev-vdW-DF2, though slow sticking may limit the measured ones. Against 2 measured falls of binding with coverage on Ru, the mean absolute error was 0.18 eV (41% of the mean size) in rev-vdW-DF2, 0.15 (34%) in r²SCAN+rVV10, 0.18 (40%) in optB88-vdW and 0.07 (16%) in RPBE. So rev-vdW-DF2 met our pass mark (20% in the layers, and 0.2 eV and 50% in the falls). No measured case was of a large ligand, or on Mo or a compound.", "For 42 random fragments and faces, a search twice as long from another seed differed by 0.010 eV a copy on average over 216 counts (4% of their mean change with coverage), and 0.24 at worst, where no atom of the slab had moved by over 0.8 Å. Where one had, it was 0.037 eV a copy on average over 69 counts (11% of their mean change with coverage), and 0.23 at worst.", "In 54 random cases with no spin in the narrower cells, VASP's r²SCAN+rVV10 gave the changes in a copy's mean energy with coverage within 0.011 eV of this program's on average (2.4% of their mean size), and 0.05 eV at worst."], "search": "At each count the learned potential PET-MAD began 80 to 96 relaxations, of ordered and random arrangements and of changes to the lowest. Another learned potential also ranked the lowest, with short anneals. DFT relaxed up to 4 of each count, and a lower one may exist.", "reaction": "4 CH4(g) + 2 NH3(g) → Me-amd* + 6.5 H2(g)", "how_to_read": "A further copy's energy is the mean for those added since the row before. Structures have z from the clean slab's highest atom, and leave out H. Distances between copies leave out H.", "clean_face_in_rev-vdW-DF2": {"sides_Å": [[13.52, 0.0], [0.0, 13.52]], "repeats_of_its_smallest_cell": 5, "work_function_eV": 4.06, "highest_atoms_Å": "Al 4.99 8.20 -2.27; Al 10.39 10.90 -2.27; Al 2.28 0.08 -2.27; Al 7.69 2.79 -2.27; Al 13.09 5.49 -2.27; Al 8.20 8.53 -2.27; Al 0.09 11.23 -2.27; Al 5.49 0.42 -2.27; Al 10.90 3.12 -2.27; Al 2.79 5.83 -2.27; Al 5.32 4.98 -2.27; Al 10.73 7.69 -2.27; Al 2.62 10.39 -2.27; Al 8.02 13.09 -2.27; Al 13.43 2.28 -2.27; Al 8.53 5.32 -2.27; Al 0.42 8.02 -2.27; Al 5.83 10.73 -2.27; Al 11.23 13.43 -2.27; Al 3.12 2.62 -2.27; Cu 6.76 6.76 -0.96; Cu 12.16 9.46 -0.96; Cu 4.05 12.16 -0.96; Cu 9.46 1.35 -0.96; Cu 1.35 4.05 -0.96; Cu 2.70 8.11 -0.96; Cu 8.11 10.81 -0.96; Cu 0.00 0.00 -0.96; Cu 5.41 2.70 -0.96; Cu 10.81 5.41 -0.96; Al 9.05 6.87 0.00; Al 0.94 9.57 0.00; Al 6.34 12.28 0.00; Al 11.75 1.46 0.00; Al 3.64 4.16 0.00; Al 6.87 4.47 0.00; Al 12.27 7.17 0.00; Al 4.16 9.88 0.00; Al 9.57 12.58 0.00; Al 1.46 1.77 0.00; Al 6.65 9.05 0.00; Al 12.05 11.75 0.00; Al 3.94 0.94 0.00; Al 9.35 3.64 0.00; Al 1.24 6.34 0.00; Al 4.47 6.65 0.00; Al 9.88 9.35 0.00; Al 1.77 12.05 0.00; Al 7.18 1.24 0.00; Al 12.58 3.94 0.00"}, "layers": [{"copies": 1, "per_nm²": 0.5, "each_further_copy_eV": {"rev-vdW-DF2": 2.38, "r²SCAN+rVV10": 2.89, "optB88-vdW": 2.18, "RPBE": 4.07, "range": "1.89 eV, 66% of their mean size (0.71 eV without RPBE)", "signs": "agree"}, "in_rev-vdW-DF2": {"copies_by_their_bonds": {"N to 1 Al (×2)": 1}, "bonds_to_the_slab_Å": {"N–Al": "1.94 to 1.95"}, "mean_bader_charge_e": -0.95, "work_function_eV": 3.4, "largest_move_of_a_slab_atom_Å": 0.51, "structure_Å": "C 4.06 2.98 2.93; N 3.30 3.98 2.17; C 2.58 4.88 2.86; C 2.51 4.77 4.36; N 1.94 5.89 2.24; C 1.37 6.95 3.08"}}, {"copies": 2, "per_nm²": 1.1, "each_further_copy_eV": {"rev-vdW-DF2": 2.4, "r²SCAN+rVV10": 2.92, "optB88-vdW": 2.16, "RPBE": 4.31, "range": "2.15 eV, 73% of their mean size (0.76 eV without RPBE)", "signs": "agree"}, "mean_of_all_copies_eV": {"rev-vdW-DF2": 2.39, "r²SCAN+rVV10": 2.9, "optB88-vdW": 2.17, "RPBE": 4.19}, "in_rev-vdW-DF2": {"copies_by_their_bonds": {"N to 1 Al (×2)": 2}, "bonds_to_the_slab_Å": {"N–Al": "1.96"}, "to_the_nearest_other_copy_Å": "3.32", "mean_bader_charge_e": -0.97, "work_function_eV": 2.93, "largest_move_of_a_slab_atom_Å": 0.53, "structure_Å": "C -1.49 5.05 2.94; N -0.69 4.07 2.19; C -0.07 3.10 2.87; C -0.21 3.03 4.37; N 0.65 2.15 2.24; C 1.15 1.02 3.03; C 0.32 9.85 3.05; N 0.89 8.77 2.23; C 1.41 7.71 2.86; C 1.66 7.77 4.35; N 1.72 6.58 2.20; C 2.27 5.46 2.98"}}, {"copies": 3, "per_nm²": 1.6, "each_further_copy_eV": {"rev-vdW-DF2": 2.49, "r²SCAN+rVV10": 3.04, "optB88-vdW": 2.25, "RPBE": 4.46, "range": "2.21 eV, 72% of their mean size (0.79 eV without RPBE)", "signs": "agree"}, "mean_of_all_copies_eV": {"rev-vdW-DF2": 2.42, "r²SCAN+rVV10": 2.95, "optB88-vdW": 2.2, "RPBE": 4.28}, "in_rev-vdW-DF2": {"copies_by_their_bonds": {"N to 1 Al (×2)": 3}, "bonds_to_the_slab_Å": {"N–Al": "1.96 to 1.97"}, "to_the_nearest_other_copy_Å": "3.26 to 3.34", "mean_bader_charge_e": -0.98, "work_function_eV": 2.56, "largest_move_of_a_slab_atom_Å": 0.54, "structure_Å": "C 4.55 8.07 2.95; N 5.04 6.93 2.19; C 5.77 6.00 2.84; C 6.06 6.20 4.31; N 6.24 4.91 2.21; C 6.74 3.81 3.04; C -1.64 4.95 2.91; N -0.79 4.01 2.18; C -0.18 3.03 2.86; C -0.40 2.91 4.35; N 0.59 2.12 2.24; C 1.10 0.99 3.03; C 0.20 9.79 3.05; N 0.81 8.72 2.25; C 1.23 7.63 2.90; C 1.23 7.64 4.41; N 1.63 6.53 2.24; C 2.09 5.37 3.01"}}, {"copies": 4, "per_nm²": 2.2, "each_further_copy_eV": {"rev-vdW-DF2": 2.73, "r²SCAN+rVV10": 3.31, "optB88-vdW": 2.5, "RPBE": 4.46, "range": "1.96 eV, 60% of their mean size (0.81 eV without RPBE)", "signs": "agree"}, "mean_of_all_copies_eV": {"rev-vdW-DF2": 2.5, "r²SCAN+rVV10": 3.04, "optB88-vdW": 2.27, "RPBE": 4.32}, "in_rev-vdW-DF2": {"copies_by_their_bonds": {"N to 1 Al (×2)": 4}, "bonds_to_the_slab_Å": {"N–Al": "1.96 to 1.98"}, "to_the_nearest_other_copy_Å": "3.34 to 4.17", "mean_bader_charge_e": -1.0, "work_function_eV": 2.29, "largest_move_of_a_slab_atom_Å": 0.5, "structure_Å": "C 2.77 12.58 2.93; N 1.57 12.23 2.16; C 0.51 11.76 2.83; C 0.59 11.59 4.33; N -0.61 11.37 2.19; C -1.59 10.59 2.95; C 4.04 3.04 2.92; N 3.28 4.04 2.17; C 2.59 4.96 2.84; C 2.56 4.89 4.35; N 1.96 5.97 2.22; C 1.44 7.07 3.04; C 9.62 5.79 2.89; N 8.75 6.72 2.15; C 7.91 7.50 2.84; C 7.75 7.27 4.33; N 7.21 8.49 2.26; C 6.39 9.34 3.12; C 8.56 -1.44 2.80; N 9.56 -0.66 2.07; C 10.35 0.16 2.77; C 10.08 0.36 4.25; N 11.37 0.82 2.19; C 12.36 1.45 3.07"}}, {"copies": 5, "per_nm²": 2.7, "each_further_copy_eV": {"rev-vdW-DF2": 2.92, "r²SCAN+rVV10": 3.4, "optB88-vdW": 2.55, "RPBE": 5.94, "range": "3.39 eV, 92% of their mean size (0.85 eV without RPBE)", "signs": "agree"}, "mean_of_all_copies_eV": {"rev-vdW-DF2": 2.58, "r²SCAN+rVV10": 3.11, "optB88-vdW": 2.33, "RPBE": 4.65}, "in_rev-vdW-DF2": {"copies_by_their_bonds": {"N to 1 Al (×2)": 4, "C to 1 Al; N to 1 Al; N to 2 Al": 1}, "bonds_to_the_slab_Å": {"C–Al": "2.07", "N–Al": "1.87 to 2.05"}, "to_the_nearest_other_copy_Å": "3.04 to 3.57", "mean_bader_charge_e": -1.27, "work_function_eV": 2.24, "largest_move_of_a_slab_atom_Å": 0.79, "structure_Å": "C 8.64 12.02 2.86; N 9.61 12.83 2.13; C 10.49 13.57 2.82; C 10.43 13.62 4.33; N 11.45 14.27 2.20; C 12.51 14.85 3.03; C 10.49 7.07 2.67; N 9.23 7.47 2.03; C 8.38 8.23 2.76; C 8.75 8.54 4.19; N 7.26 8.71 2.23; C 6.25 9.26 3.14; C 1.47 7.09 3.04; N 1.97 5.98 2.22; C 2.53 4.93 2.85; C 2.39 4.81 4.36; N 3.22 4.00 2.19; C 3.83 2.92 2.95; C 2.84 12.51 2.92; N 1.62 12.21 2.16; C 0.57 11.70 2.83; C 0.71 11.45 4.31; N -0.56 11.34 2.19; C -1.50 10.52 2.95; C 7.25 1.92 3.19; N 7.64 2.41 1.89; C 8.53 3.56 1.79; C 9.45 3.69 3.01; N 7.75 4.86 1.54; C 6.97 5.34 2.70"}}, {"copies": 6, "per_nm²": 3.3, "each_further_copy_eV": {"rev-vdW-DF2": 3.88, "r²SCAN+rVV10": 4.23, "optB88-vdW": 3.71, "RPBE": 6.45, "range": "2.74 eV, 60% of their mean size (0.52 eV without RPBE)", "signs": "agree"}, "mean_of_all_copies_eV": {"rev-vdW-DF2": 2.8, "r²SCAN+rVV10": 3.3, "optB88-vdW": 2.56, "RPBE": 4.95}, "in_rev-vdW-DF2": {"copies_by_their_bonds": {"N to 1 Al (×2)": 6}, "bonds_to_the_slab_Å": {"N–Al": "1.96 to 2.01"}, "to_the_nearest_other_copy_Å": "3.08 to 3.38", "mean_bader_charge_e": -1.0, "work_function_eV": 1.86, "largest_move_of_a_slab_atom_Å": 0.48, "structure_Å": "C 7.99 15.10 2.90; N 7.17 14.19 2.11; C 6.51 13.24 2.78; C 6.36 13.33 4.29; N 5.97 12.19 2.15; C 5.19 11.26 2.96; C 12.05 8.65 2.72; N 12.63 7.54 1.96; C 13.41 6.67 2.61; C 13.38 6.57 4.12; N 14.22 5.85 1.92; C 14.82 4.73 2.64; C 12.62 14.98 2.98; N 11.56 14.32 2.22; C 10.79 13.41 2.85; C 11.02 13.12 4.31; N 9.87 12.71 2.19; C 9.22 11.62 2.90; C 4.24 2.03 2.82; N 3.67 0.86 2.18; C 2.76 0.15 2.86; C 2.47 0.56 4.29; N 2.06 -0.84 2.28; C 1.29 -1.74 3.13; C 10.62 4.50 2.69; N 9.34 4.36 1.98; C 8.23 4.65 2.67; C 8.38 4.96 4.15; N 7.02 4.62 2.10; C 5.86 4.74 2.98; C 8.06 8.61 3.05; N 6.86 8.43 2.24; C 5.74 8.05 2.88; C 5.70 8.04 4.39; N 4.65 7.70 2.18; C 3.38 7.69 2.90"}}, {"copies": 7, "per_nm²": 3.8, "each_further_copy_eV": {"rev-vdW-DF2": 4.63, "r²SCAN+rVV10": 5.46, "optB88-vdW": 4.31, "RPBE": 8.21, "range": "3.90 eV, 69% of their mean size (1.15 eV without RPBE)", "signs": "agree"}, "mean_of_all_copies_eV": {"rev-vdW-DF2": 3.06, "r²SCAN+rVV10": 3.61, "optB88-vdW": 2.81, "RPBE": 5.41}, "in_rev-vdW-DF2": {"copies_by_their_bonds": {"N to 1 Al (×2)": 7}, "bonds_to_the_slab_Å": {"N–Al": "1.97 to 2.05"}, "to_the_nearest_other_copy_Å": "2.96 to 3.12", "mean_bader_charge_e": -1.01, "work_function_eV": 1.83, "largest_move_of_a_slab_atom_Å": 0.52, "structure_Å": "C 2.21 6.47 3.06; N 1.22 5.82 2.21; C 0.20 5.21 2.82; C 0.07 5.29 4.33; N -0.76 4.59 2.13; C -1.89 4.04 2.87; C 9.92 1.43 2.69; N 11.04 0.72 2.10; C 11.65 -0.19 2.87; C 11.35 -0.25 4.35; N 12.52 -1.04 2.31; C 13.48 -1.67 3.21; C 0.48 1.82 3.04; N 1.57 2.39 2.27; C 2.55 2.98 2.95; C 2.61 2.93 4.47; N 3.55 3.62 2.31; C 4.58 4.22 3.14; C 10.18 10.24 3.06; N 9.17 9.61 2.21; C 8.11 9.04 2.81; C 8.06 8.89 4.32; N 7.09 8.58 2.08; C 6.17 7.63 2.69; C 10.04 6.59 2.85; N 8.98 5.92 2.09; C 8.28 4.92 2.64; C 8.33 4.66 4.13; N 7.49 4.14 1.86; C 7.07 2.82 2.35; C 3.00 13.37 2.88; N 4.26 13.56 2.17; C 5.35 13.12 2.82; C 5.49 13.35 4.32; N 6.33 12.53 2.15; C 7.54 12.20 2.88; C 4.37 10.15 3.22; N 3.27 9.81 2.31; C 2.10 9.47 2.89; C 2.05 9.53 4.41; N 1.03 9.14 2.17; C -0.21 8.69 2.79"}}, {"copies": 8, "per_nm²": 4.4, "mean_of_all_copies_eV": {"rev-vdW-DF2": 3.62, "r²SCAN+rVV10": 4.12, "optB88-vdW": 3.37, "RPBE": 6.13}, "in_rev-vdW-DF2": {"copies_by_their_bonds": {"N to 1 Al (×2)": 6, "N to 1 Al; N to 2 Al": 1, "N to 1 Al": 1}, "bonds_to_the_slab_Å": {"N–Al": "1.94 to 2.18"}, "to_the_nearest_other_copy_Å": "2.86 to 2.97", "mean_bader_charge_e": -1.0, "work_function_eV": 1.83, "largest_move_of_a_slab_atom_Å": 1.26, "structure_Å": "C 1.57 6.22 3.51; N 2.32 6.01 2.28; C 3.60 5.75 2.50; C 4.19 5.92 3.88; N 4.40 5.34 1.47; C 5.70 4.83 1.93; C 12.51 13.11 2.80; N 11.98 11.90 2.17; C 11.59 10.89 2.95; C 11.76 10.95 4.46; N 11.00 9.81 2.43; C 10.81 8.68 3.34; C 4.75 12.04 2.73; N 6.07 12.09 2.14; C 7.07 12.40 2.95; C 6.83 12.53 4.45; N 8.31 12.61 2.47; C 9.32 12.82 3.47; C 3.04 2.50 2.72; N 4.17 1.88 2.04; C 5.32 1.91 2.72; C 5.26 2.20 4.21; N 6.48 1.67 2.12; C 7.67 1.99 2.87; C 2.01 13.35 2.75; N 1.68 12.18 1.96; C 1.32 11.05 2.55; C 1.52 10.91 4.05; N 0.85 10.05 1.80; C 0.37 8.85 2.44; C 3.47 8.92 2.34; N 4.78 9.02 1.75; C 5.80 9.07 2.62; C 5.57 8.99 4.12; N 7.05 9.18 2.19; C 8.00 9.60 3.21; C 10.62 2.35 2.81; N 10.01 3.55 2.25; C 9.44 4.47 3.02; C 9.42 4.32 4.53; N 8.84 5.55 2.48; C 8.10 6.37 3.42; C -1.57 5.83 2.71; N -0.79 4.63 2.52; C -0.37 3.99 3.66; C -0.60 4.64 5.02; N 0.17 2.80 3.60; C 0.44 2.14 4.86"}}], "denser_layers": "The search stopped once further copies bound over 3.5 eV more weakly than a lone one on PET-MAD. Beyond 7 in the cell further copies bind over 3.5 eV more weakly than a lone one in rev-vdW-DF2, so those rows are forced packings. A real layer may saturate well before that, or take up more by rebuilding the face further.", "doubts": ["Some of these results are doubtful; see the notes after them."], "notes_on_the_results": {"doubts": ["With 8 in the cell, atoms of the slab move by up to 1.3 Å, which the listed structures don't show. So those energies include a lifting of atoms or a rebuilding of the face, which wasn't searched for itself. They can lie several eV a cell above the lowest, so no further copy's energy is listed between such a row and the next."]}, "run_times": ["a search for a fragment's layers with the learned potential PET-MAD (230 atoms): 6,052 s on 16 vCPUs (AMD EPYC).", "anneals by molecular dynamics, and relaxations with a learned potential, and not DFT, 8 runs (125 to 230 atoms): 138 to 189 s each on one shared H100.", "relaxations with a learned potential, and not DFT, 8 runs (125 to 230 atoms): 2 to 4 s each on one shared H100.", "rev-vdW-DF2 relaxation of a slab in our DFT code, 32 runs (110 to 230 atoms): 31 to 1,007 s each on 16 vCPUs (AMD EPYC).", "rev-vdW-DF2 single point on a slab in our DFT code, with a search for lower electronic states, 8 runs (110 to 200 atoms): 26 to 388 s each on 16 vCPUs (AMD EPYC).", "r²SCAN+rVV10 single point on a slab in our DFT code, with a search for lower electronic states, 7 runs (110 to 200 atoms): 165 to 457 s each on 16 vCPUs (AMD EPYC).", "optB88-vdW single point on a slab in our DFT code, with a search for lower electronic states, 7 runs (110 to 200 atoms): 61 to 141 s each on 16 vCPUs (AMD EPYC).", "RPBE single point on a slab in our DFT code, with a search for lower electronic states, 7 runs (110 to 200 atoms): 47 to 105 s each on 16 vCPUs (AMD EPYC).", "rev-vdW-DF2 single point on a slab in our DFT code, with a search for lower electronic states, 2 runs (215 to 230 atoms): 203 to 230 s each on 32 vCPUs (AMD EPYC).", "r²SCAN+rVV10 single point on a slab in our DFT code, with a search for lower electronic states, 2 runs (215 to 230 atoms): 144 to 278 s each on 32 vCPUs (AMD EPYC).", "optB88-vdW single point on a slab in our DFT code, with a search for lower electronic states, 2 runs (215 to 230 atoms): 75 to 91 s each on 32 vCPUs (AMD EPYC).", "RPBE single point on a slab in our DFT code, with a search for lower electronic states, 2 runs (215 to 230 atoms): 57 to 62 s each on 32 vCPUs (AMD EPYC)."]}